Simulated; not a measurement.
{"formula": "Sr2CaBN3", "space_group": "P4/mmm", "property": "self-trapping of a carrier as a small polaron", "of": {"carrier": "electron"}, "method": {"name": "r²SCAN supercell at one k-point, searched from several distortions in PBEsol, with the carrier's self-interaction avoided by taking its energy from an orbital of the distorted, neutral cell and its forces from a run with a twentieth of it, and corrected for the cell's size", "program": "VASP 6.6.1, with our DFT code for the permittivities, and pydefect 0.10.1 for the correction", "known_error": "In 34 cases in oxides and halides, of which only three were free holes, it agreed with measurement on whether a carrier traps itself."}, "notes": ["The remaining notes are on the crystal's structure and ground state.", "The gap in r²SCAN is typically 20 to 30% too narrow, by our tests."], "values": {"trapping_energy_eV": null}, "structure": {"cell": {"a": 3.716, "c": 8.379}, "sites": [["Sr", "2g", 0, 0, 0.2849], ["Ca", "1c", 0.5, 0.5, 0], ["B", "1d", 0.5, 0.5, 0.5], ["N", "1a", 0, 0, 0], ["N", "2h", 0.5, 0.5, 0.3392]], "relaxed_in": "r²SCAN", "starting_structure": "a calculated one, made by putting other elements into a structure from the Materials Project or the Crystallography Open Database and relaxing it with the learned potential PET-OMat"}, "ground_state": {"method": "r²SCAN", "program": "our DFT code", "energy_above_hull_meV_per_atom": 18, "magnetic_order": "none"}, "notes_on_the_results": {"notes": ["The supercell has 56 atoms, and its images lie 10.5 Å apart. In that cell, at one mean-value k-point, away from Γ, VASP relaxed three starting distortions with PBEsol, in which none gave a state that counts as trapped, and then the likeliest of them with r²SCAN. In r²SCAN, at that k-point, the undistorted cell's lowest empty orbital is 58% on N and 37% on Sr, counting only what lies within spheres about the atoms, which would miss much of it if it is s-like. The electron's level is the energy of the lowest empty orbital of the distorted, neutral cell.", "Self-trapping energy: not settled, since not every starting structure's relaxation finished, and one that didn't might have led to the lowest state.", "In the lowest localised structure that was reached in r²SCAN, by a relaxation that didn't finish, the electron costs 0.35 eV more than a free one at the conduction-band bottom, and its level lies 0.85 eV below that edge. That energy includes anything that the crystal would gain by the same distortion without the electron. These numbers, and the structure below, are only for information and may be wrong.", "11% of its orbital is on one N, with 11% on another N, 10% on one B and 18% in all on two Sr nearby. The first N's bond to B, of 1.35 Å, lengthens by 0.04 Å, its 4 bonds to Sr, of 2.67 Å, change by between −0.06 and +0.02 Å, and its bond to Ca, of 2.84 Å, shortens by 0.07 Å. At one B, the angle between its two bonds closes from 180° to 159°.", "These energies already include pydefect's correction for the cell's small size, mostly for the ions' polarisation beyond it. It lowers the electron's energy by 0.36 eV and deepens its level by 0.72 eV, but those parts depend on the supercell. The correction uses a high-frequency permittivity of 4.3 to 6.4 by axis, and a static permittivity of 24 to 124 by axis."]}, "run_times": {"this_property": ["Our DFT code, r²SCAN single point (7 atoms, 72 k-points): 5 s on 4 vCPUs (AMD EPYC).", "Our DFT code, r²SCAN DFPT Γ-point phonons, permittivity and Born charges with their ground state (7 atoms, 196 k-points, further k-points of its own for the field's response): 16 s on 16 vCPUs (AMD EPYC).", "Our DFT code, r²SCAN DFPT Γ-point phonons with their ground state (7 atoms, 768 k-points): 27 s on 16 vCPUs (AMD EPYC).", "pydefect, finite-size charge corrections, 2 runs: 4 to 7 s each on 4 vCPUs (AMD EPYC)."]}}